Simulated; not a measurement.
{"formula": "CuCr(PO4)2", "space_group": "P2_1/m", "property": "magnetic ground state among collinear orders", "method": {"name": "r²SCAN+U (U = 3 eV on Cu and 1 eV on Cr)", "program": "dft", "known_error": "On oxides and halides with a U in our tests, it told rightly whether a magnet has a net moment or is an antiferromagnet in 158 of 184, missed measured ordered moments by 0.3 μB on average, and gave an order to 10 of 11 that really have none. Its competing phases and elements may have used one too. Put on one zero, their energies agreed within 0.13 meV per atom in nine of ten, but about one magnetic run in fifty ended in another state."}, "notes": ["The moments are spins alone, and a site's is that within a sphere whose radius is about 0.4 of its atom's shortest bond.", "A label such as O4 counts that element's sites, in the structure's order.", "In our tests on ten oxides and oxychlorides of divalent Cu, the gap in r²SCAN with a U missed measured ones by 0.4 eV on average, and was from 1.0 too narrow to 0.4 too wide."], "caution": "Some of these results are doubtful; see the notes after them.", "structure": {"cell": {"a": 4.742, "b": 5.759, "c": 9.742, "beta": 92.59}, "sites": [["Cu", "2e", 0.0928, 0.25, 0.2159], ["Cr", "2e", 0.4422, 0.25, 0.7201], ["P", "2e", 0.5912, 0.25, 0.4114], ["P", "2e", 0.8884, 0.25, 0.904], ["O", "2e", 0.1964, 0.25, 0.8707], ["O", "2e", 0.2741, 0.25, 0.3903], ["O", "2e", 0.6802, 0.25, 0.5629], ["O", "2e", 0.8533, 0.25, 0.0565], ["O", "4f", 0.2851, 0.5513, 0.1711], ["O", "4f", 0.2768, 0.5337, 0.6619]], "relaxed_in": "r²SCAN+U (U = 3 eV on Cu and 1 eV on Cr)", "starting_structure": "a calculated one from the Alexandria database"}, "values": {"magnetic_order": "antiferromagnetic", "kind_of_order_is_decided_in_this_method": true, "net_moment_μB_per_formula_unit": 0.0, "site_moments_μB": {"Cu": [0.73, -0.73], "Cr": [1.86, -1.86], "O4": [0.03, -0.03], "O6": [0.08, -0.08]}, "list_of_orders": [{"order": "the ground state's order (spins opposed in none of the Cr–Cu pairs at 3.66 Å, all at 3.91 Å, none at 5.11 Å and all of the Cu–Cu pairs at 5.14 Å)", "energy_meV_per_magnetic_atom": -2.8}, {"order": "spins opposed in none of the Cr–Cu pairs at 3.66 Å, none at 3.91 Å, none at 5.11 Å and all of the Cu–Cu pairs at 5.14 Å", "energy_meV_per_magnetic_atom": -2.3}, {"order": "spins opposed in none of the Cr–Cu pairs at 3.66 Å, all at 3.91 Å, all at 5.11 Å and all of the Cu–Cu pairs at 5.14 Å", "energy_meV_per_magnetic_atom": -1.3}, {"order": "parallel spins", "energy_meV_per_magnetic_atom": 0}, {"order": "spins opposed in all of the Cr–Cu pairs at 3.66 Å, all at 3.91 Å, all at 5.11 Å and all of the Cu–Cu pairs at 5.14 Å", "energy_meV_per_magnetic_atom": 9.2}, {"order": "Cr opposed to Cu (spins opposed in all of the Cr–Cu pairs at 3.66 Å, all at 3.91 Å, all at 5.11 Å and none of the Cu–Cu pairs at 5.14 Å)", "energy_meV_per_magnetic_atom": 9.7}]}, "ground_state": {"method": "r²SCAN+U", "program": "dft", "energy_above_hull_meV_per_atom": 64}, "notes_on_the_results": {"notes": ["By their coarse meshes of k-points, the list's energies can be several meV off.", "Spins are parallel out to 3.66 Å, and opposed in all of the Cr–Cu pairs at 3.91 Å and in all of the Cr–Cr pairs at 4.74 Å.", "This is the lowest state found from 32 collinear starts. The list's distances and energies, per Cu or Cr atom, are from rougher runs with fewer k-points, on the structure relaxed from parallel spins. With the full k-points, and relaxed only where that promised a gain, this state lies 2.8 meV per Cu or Cr atom below parallel spins. Relaxing this order promised next to no gain, so its structure is the one to which the parallel start relaxed. The list leaves out further states, from −0.8 up.", "The electrons with a U may settle in several states, and this is the lowest that a search found in this cell."]}}